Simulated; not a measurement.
{"formula": "Tm5Bi3", "space_group": "Pnma", "property": "relaxed structure and formation energy", "method": {"name": "r²SCAN+rVV10", "program": "our DFT code"}, "notes": ["A learned potential took the relaxation's first steps, and DFT finished it. No distortion of lower symmetry was looked for, except any that an order of spins or orbitals brings, so the crystal may be unstable against one.", "The values with spin–orbit coupling rest on a further run, with no atom moved. All the others leave it out. In our tests on four compounds of Pb, formation energies lay 0.12 eV per atom below measured enthalpies on average without the coupling, and 0.03 below with it. The coupling's change in the states at the Fermi level is from a coarse mesh of k-points, which in our tests left it up to 0.06 per eV per atom off.", "The hull is built from a list of measured and predicted phases of these elements, in the same method. Most of those were relaxed by a learned potential and then loosely by DFT, which in a few left the potential's cell as it was.", "The states at the Fermi level are averaged over about 0.1 eV.", "A label such as Tm1 counts that element's sites, in the structure's order.", "The relaxed crystal is itself among the listed phases, one from the Materials Project.", "Tm is calculated as trivalent, with its 4f electrons held in the core, so their moment and levels are left out. Its PAW file is pslibrary's, regenerated with an added f projector that was set by agreement with VASP.", "Its values with spin–orbit coupling are our DFT code's without it, plus the changes that VASP finds in r²SCAN, since our DFT code can't add it with our PAW files that hold 4f electrons in the core."], "values": {"formation_energy_eV_per_atom": -0.788, "energy_above_hull_meV_per_atom": 0, "band_gap_eV": 0.0, "states_at_fermi_level_per_eV_per_atom": 0.65, "unenhanced_sommerfeld_coefficient_mJ_per_K2_per_mol_of_atoms": 1.52, "density_g_per_cm3": 11.08, "volume_Å3_per_atom": 27.58, "magnetic_order_without_4f_moments": "none", "formation_energy_with_spin_orbit_eV_per_atom": -0.761, "band_gap_with_spin_orbit_eV": 0.0, "states_at_fermi_level_with_spin_orbit_per_eV_per_atom": 0.66, "dimensions_of_bonding": 3, "is_polar": false, "nearest_neighbours_Å": {"Tm–Bi": 3.01}, "neighbours": {"Tm1": "5 Bi (1 at 3.09, 2 at 3.13 and 2 at 3.16 Å) and 5 Tm at 3.26 to 3.67 Å", "Tm2": "6 Bi at 3.06 to 3.41 Å and 2 Tm at 3.49 and 3.62 Å", "Tm3": "5 Bi (1 at 3.01, 2 at 3.20 and 2 at 3.29 Å) and 5 Tm (2 at 3.39, 2 at 3.65 and 1 at 3.67 Å)", "Tm4": "5 Bi at 3.02 to 3.50 Å and 5 Tm at 3.26 to 3.65 Å", "Bi1": "8 Tm at 3.01 to 3.41 Å [triangular dodecahedron]", "Bi2": "9 Tm at 3.13 to 3.50 Å"}, "lowest_mixture_of_other_formulas": [{"formula": "Tm2Bi", "space_group": "P4/nmm", "share_of_atoms": 0.75, "formation_energy_eV_per_atom": -0.702, "structure_is_from": "Alexandria"}, {"formula": "TmBi", "space_group": "Fm-3m", "share_of_atoms": 0.25, "formation_energy_eV_per_atom": -1.034, "structure_is_from": "the Materials Project"}], "energy_above_that_mixture_meV_per_atom": -3}, "structure": {"cell": {"a": 11.749, "b": 9.266, "c": 8.107}, "sites": [["Tm", "4c", 0.0051, 0.25, 0.0195], ["Tm", "4c", 0.2271, 0.25, 0.3285], ["Tm", "4c", 0.2909, 0.25, 0.8384], ["Tm", "8d", 0.0645, 0.0639, 0.689], ["Bi", "4c", 0.4715, 0.25, 0.1023], ["Bi", "8d", 0.1753, 0.5074, 0.0623]], "relaxed_in": "r²SCAN+rVV10", "before_relaxation": {"source": "a calculated one from the Materials Project", "space_group": "Pnma", "cell": {"a": 11.845, "b": 9.395, "c": 8.25}, "sites": [["Tm", "4c", 0.0094, 0.25, 0.0261], ["Tm", "4c", 0.2332, 0.25, 0.3275], ["Tm", "4c", 0.2881, 0.25, 0.8465], ["Tm", "8d", 0.0675, 0.0612, 0.6959], ["Bi", "4c", 0.4787, 0.25, 0.0928], ["Bi", "8d", 0.1743, 0.5112, 0.0688]]}}, "notes_on_the_results": {"notes": ["The formation energy is relative to hcp Tm (with weak ferromagnetic 5d moments in r²SCAN+rVV10; another order or stacking of that metal may lie slightly lower) and rhombohedral Bi.", "Another structure of this formula, one from the Materials Project in space group Pnma too, lies 4 meV per atom below the crystal, which counts as a tie, and has nearly the same volume.", "Formation energies here have false steps from one lanthanide to the next. The energy above the hull mostly cancels these steps. These calculations overstate the lanthanides' contraction.", "Weak moments appear on a coarse mesh of k-points, but not on the finest.", "In r²SCAN+rVV10 the crystal came out without moments, but a metal with much Tm can have a lower state with weak 5d moments, as the element has. Its formation energy, and any height above the hull, would then be slightly too high."], "on_the_method": {"known_error": "On compounds with a large volume per atom in our tests, it missed measured formation enthalpies by 0.06 eV per atom and volumes by 1.7% on average. Its competing phases and elements may have used any of our builds. Put on one zero, their energies agreed within 0.13 meV per atom in nine of ten, but about one magnetic run in fifty ended in another state."}}, "run_times": {"relaxation_and_ground_state": ["The learned potential PET-OMat, first guess at the structure, which DFT may not use (32 atoms): 9 s on 4 vCPUs (AMD EPYC).", "Our DFT code, r²SCAN+rVV10 single point, 15 runs: from 23 s (32 atoms, 54 k-points, spin-polarised, light settings) to 8.8 min (32 atoms, 120 k-points, spin-polarised) on 16 vCPUs, summing to 30 min.", "Our DFT code, r²SCAN+rVV10 relaxation, 2 runs (32 atoms, 54 k-points, spin-polarised, 7 steps): 4.2 to 4.5 min each on 16 vCPUs (AMD EPYC).", "Our DFT code, r²SCAN+rVV10 single point with band energies (32 atoms, 72 k-points, bands at 72 k-points): 56 s on 16 vCPUs (AMD EPYC)."]}}